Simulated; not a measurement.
{"material": "amorphous B₇₈N₂₂ at 2.094 g/cm³", "family": "covalent amorphous films", "design": {"base": "B", "second": "N", "second_percent": 22, "third": null, "third_percent": 0, "fourth": null, "fourth_percent": 0, "packing": 72}, "nominal_atomic_percent": {"B": 78.0, "N": 22.0}, "method": "One cell of this glass, which learned potentials quenched from the melt and DFT then relaxed. One cell's values scatter about the glass's. Springs hindered gas molecules from forming while it was hot, and where there is Si they also hinder any O from bonding to C or H. The density is an input. So fast a quench leaves far more dangling bonds than a real film has, and the composition may really crystallise or unmix. VASP then calculated the cells in r²SCAN+rVV10 at one k-point, without spin. A cell counts as relaxed if no force is over 0.15 eV/Å. A learned potential proposes how the ions follow a strain or a field, and directions in which it slides are pinned. That can leave one cell's modulus a fifth too high. The moduli are Voigt's averages, an upper bound. Neighbours are counted within 0.4 Å of the sum of their covalent radii but not across four-membered rings, and their means are over the atoms other than hydrogen. The mean bond length averages each kind of bond's median, and leaves out bonds to hydrogen. The formation energy is from the elements' crystals and molecules, whose runs had their own cutoff and k-meshes, with no correction. The electrons' responses are plain r²SCAN's. The spectrum is of independent electrons on a finer mesh, with the empty bands raised by HSE06's shift. The index is at 633 nm, from ε∞ in a finite field, with that spectrum's dispersion. A defect's absorption can pull a cell's index below √ε∞.", "check_against_measurements": {"summary": "Against measurements on deposited films, at their measured densities, this method's mean error, and its root-mean-square error in a change, were: Young's modulus 15% high and 31% (9 cases, and 4 with no value); index 31% high and 76% (10 cases, and 7 with no value); dielectric constant κ 4% low and 23% (13 cases, and 1 with no value). Over amorphous materials of all sorts, they were 1% high and 2% for 50 bond lengths, and 1% high and 13% for 53 coordination numbers. The index did no better than predicting no change. No formation energy or thermal conductivity was compared.", "properties": {"Young's modulus": {"bar": "missed, with an error in a change of 31%, against a bar of 22% and 143% for predicting no change", "least_change_taken_as_resolved": "37%"}, "dielectric constant κ": {"bar": "missed, with an error in a change of 23%, against a bar of 15% and 40% for predicting no change", "least_change_taken_as_resolved": "27%"}, "mean bond length": {"bar": "missed, with an error in a change of 2.7% among films, against a bar of 2% and 22% for predicting no change", "least_change_taken_as_resolved": "4%"}, "mean coordination number": {"bar": "missed, with an error in a change of 13% (15% among films), against a bar of 10% and 69% for predicting no change", "least_change_taken_as_resolved": "17%"}}, "failed": {"refractive index": "an error in a change of 76%, against a bar of 3.5% and 18% for predicting no change"}}, "caution": "Some of these results are doubtful; see the notes after them.", "atoms_in_the_cell": {"B": 78, "N": 22}, "density_g_per_cm3": 2.094, "youngs_modulus_gpa": 208.425, "mean_coordination": 4.5, "mean_bond_length_angstrom": 1.692, "formation_energy_ev_per_atom": -0.241, "pressure_gpa": -2.622, "bulk_modulus_gpa": 112.055, "shear_modulus_gpa": 87.574, "hse06_gap_between_levels_at_gamma_ev": 0.698, "failures": ["It gave no response to a field. The electrons didn't reach self-consistency."], "structure_from_the_learned_potential": {"cubic_cell_side_angstrom": 9.701, "positions_angstrom": {"B": [[3.442, 2.444, 7.037], [4.567, 3.708, 2.357], [5.137, 2.167, 1.927], [7.847, 3.473, 2.487], [1.443, 1.004, 0.814], [9.682, 9.374, 3.264], [0.508, 0.699, 7.644], [0.874, 7.046, 7.131], [4.315, 3.111, 0.696], [5.801, 4.718, 0.671], [5.618, 1.227, 3.441], [1.616, 1.418, 8.927], [0.579, 2.481, 7.857], [2.396, 1.827, 5.773], [8.427, 8.75, 1.2], [8.669, 7.644, 5.735], [5.875, 4.214, 3.967], [4.886, 3.013, 6.384], [0.639, 4.025, 3.932], [7.136, 1.973, 7.935], [4.852, 1.767, 9.441], [9.0, 7.092, 3.108], [6.458, 2.149, 6.228], [3.046, 8.778, 0.415], [0.889, 6.345, 4.941], [8.505, 2.904, 8.264], [3.207, 0.351, 5.256], [7.728, 0.58, 0.893], [3.134, 3.975, 9.468], [4.332, 2.41, 3.526], [0.541, 2.0, 1.807], [3.132, 4.139, 1.535], [8.585, 3.788, 4.117], [5.605, 2.608, 4.768], [5.614, 4.29, 7.495], [8.456, 1.886, 2.005], [6.49, 1.224, 9.525], [1.795, 3.172, 6.745], [8.194, 2.192, 3.76], [8.054, 0.931, 8.808], [1.843, 8.768, 5.093], [6.587, 1.347, 1.739], [0.035, 2.462, 4.618], [1.036, 5.601, 9.273], [3.377, 1.447, 8.436], [9.173, 3.34, 1.335], [6.33, 4.348, 2.312], [4.966, 3.919, 9.056], [8.951, 3.986, 9.476], [2.286, 9.149, 2.689], [5.025, 6.545, 4.312], [2.79, 7.199, 8.481], [3.621, 8.605, 4.585], [1.97, 4.817, 0.746], [1.337, 2.381, 3.383], [1.596, 0.315, 6.289], [2.834, 1.81, 4.071], [4.48, 7.945, 2.292], [2.15, 4.554, 5.951], [5.949, 5.999, 2.055], [0.669, 1.892, 6.167], [7.071, 3.483, 7.144], [3.297, 0.751, 6.841], [4.763, 4.753, 6.062], [8.926, 8.267, 8.417], [1.054, 3.719, 2.13], [4.095, 0.536, 3.692], [7.247, 9.693, 5.219], [2.326, 2.917, 8.376], [2.226, 0.072, 7.993], [8.946, 6.387, 0.663], [4.227, 5.293, 7.872], [3.16, 6.698, 5.88], [9.567, 1.317, 3.288], [9.217, 4.618, 2.596], [6.908, 1.447, 4.62], [7.256, 3.245, 5.075], [4.772, 6.967, 0.052]], "N": [[9.301, 6.914, 4.586], [9.285, 5.363, 9.362], [4.142, 7.366, 5.126], [2.632, 8.584, 8.771], [4.079, 6.577, 8.563], [1.566, 6.434, 8.223], [1.309, 8.867, 3.666], [3.359, 5.34, 6.453], [8.715, 7.758, 0.138], [1.759, 7.275, 5.851], [9.017, 0.001, 8.222], [2.187, 9.585, 1.304], [8.828, 8.44, 2.583], [9.001, 6.05, 2.117], [7.594, 8.511, 5.52], [1.403, 5.029, 4.788], [5.292, 6.943, 2.938], [9.239, 7.48, 7.121], [5.805, 6.17, 0.633], [3.681, 8.858, 3.113], [4.186, 7.996, 0.897], [5.36, 5.268, 4.811]]}}, "structure_relaxed_by_dft": {"cubic_cell_side_angstrom": 9.701, "positions_angstrom": {"B": [[3.49, 2.438, 7.081], [4.305, 3.668, 2.452], [5.36, 2.485, 2.08], [7.841, 3.471, 2.518], [1.398, 0.996, 0.832], [0.008, 9.387, 3.292], [0.505, 0.722, 7.634], [0.872, 7.045, 7.105], [4.278, 3.098, 0.762], [5.868, 4.703, 0.624], [5.629, 1.293, 3.521], [1.599, 1.433, 8.938], [0.582, 2.503, 7.839], [2.435, 1.808, 5.81], [8.473, 8.769, 1.185], [8.669, 7.639, 5.701], [6.252, 4.327, 4.156], [4.88, 3.061, 6.373], [0.645, 4.047, 3.928], [7.161, 1.879, 7.787], [4.965, 1.906, 9.363], [9.019, 7.106, 3.071], [6.459, 2.111, 6.238], [3.02, 8.755, 0.418], [0.917, 6.366, 4.906], [8.41, 2.916, 8.255], [3.235, 0.338, 5.308], [7.699, 0.577, 0.861], [3.139, 3.919, 9.549], [4.328, 2.367, 3.583], [0.5, 1.981, 1.84], [2.97, 4.026, 1.518], [8.566, 3.825, 4.122], [5.612, 2.619, 4.82], [5.631, 4.336, 7.572], [8.422, 1.879, 2.031], [6.519, 1.196, 9.461], [1.844, 3.178, 6.728], [8.185, 2.217, 3.783], [8.075, 0.93, 8.801], [1.866, 8.79, 5.107], [6.488, 1.357, 1.571], [0.035, 2.493, 4.641], [0.894, 5.537, 9.194], [3.356, 1.435, 8.48], [9.143, 3.337, 1.338], [6.17, 4.188, 2.373], [5.03, 3.8, 9.13], [8.837, 3.956, 9.504], [2.292, 9.121, 2.671], [5.124, 6.59, 4.349], [2.745, 7.16, 8.482], [3.67, 8.636, 4.583], [1.802, 4.637, 0.618], [1.314, 2.397, 3.382], [1.589, 0.306, 6.313], [2.798, 1.82, 4.1], [4.502, 7.946, 2.293], [2.183, 4.559, 5.912], [5.838, 5.925, 2.045], [0.686, 1.918, 6.17], [7.06, 3.487, 7.095], [3.303, 0.731, 6.883], [4.866, 4.803, 6.077], [8.925, 8.265, 8.383], [1.009, 3.704, 2.127], [4.153, 0.54, 3.764], [7.247, 9.636, 5.164], [2.327, 2.942, 8.371], [2.199, 0.069, 8.025], [8.895, 6.395, 0.624], [4.289, 5.412, 7.713], [3.186, 6.725, 5.83], [9.542, 1.319, 3.326], [9.193, 4.636, 2.58], [6.916, 1.428, 4.647], [7.282, 3.263, 5.177], [4.75, 6.93, 0.057]], "N": [[9.326, 6.915, 4.553], [9.138, 5.367, 9.286], [4.192, 7.4, 5.121], [2.591, 8.542, 8.777], [4.05, 6.542, 8.565], [1.521, 6.405, 8.21], [1.338, 8.872, 3.673], [3.409, 5.371, 6.38], [8.72, 7.779, 0.11], [1.786, 7.286, 5.829], [9.005, 0.004, 8.178], [2.183, 9.568, 1.301], [8.873, 8.45, 2.556], [8.95, 6.05, 2.087], [7.545, 8.443, 5.486], [1.433, 5.047, 4.757], [5.321, 6.928, 2.941], [9.246, 7.486, 7.086], [5.802, 6.126, 0.631], [3.715, 8.885, 3.101], [4.157, 7.943, 0.905], [5.573, 5.361, 4.901]]}}, "notes_on_the_results": {"known_limit": "A later test found that the cells of amorphous B₇₈N₂₂ at 2.094 g/cm³ (a packing of 72) have partly unmixed. On average, B is 95% of the atoms in a cell's richer half and 56% in the other, where a random mix would give about 85% and 71%. The means over the cells may therefore depend on their size, and needn't be a uniform film's. "}, "run_times": ["melt and quenches on learned NEPs in LAMMPS, and an anneal on PET-MAD-S 1.6, 6 runs (100 atoms): 4,740 to 4,944 s each on 4 vCPUs (AMD EPYC).", "r²SCAN+rVV10 relaxation in VASP, 5 runs (100 atoms): 334 to 574 s each on 16 vCPUs (AMD EPYC).", "r²SCAN response to a field in VASP, with no result: 3,418 s on 16 vCPUs (AMD EPYC).", "r²SCAN+rVV10 elastic constants in VASP, 5 runs (100 atoms): 503 to 1,050 s each on 16 vCPUs (AMD EPYC, Intel Xeon).", "HSE06 levels in VASP, 4 runs (100 atoms): 46 to 73 s each on 16 vCPUs (AMD EPYC, Intel Xeon).", "r²SCAN optical spectrum in VASP, 4 runs (100 atoms): 182 to 330 s each on 16 vCPUs (AMD EPYC).", "r²SCAN response to a field in VASP, 3 runs (100 atoms): 569 to 1,330 s each on 16 vCPUs (AMD EPYC, Intel Xeon).", "r²SCAN+rVV10 force constants in VASP, with no result: 187 s on 16 vCPUs (Intel Xeon).", "r²SCAN+rVV10 force constants in VASP, 2 runs (100 atoms): 360 to 481 s each on 16 vCPUs (Intel Xeon)."]}